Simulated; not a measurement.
{"formula": "Ag3AuSeS", "space_group": "I2_13", "property": "effective masses", "method": {"name": "r²SCAN without spin–orbit coupling or phonons, as the bare bands' conductivity masses, averaged over each edge's carriers at 300 K", "program": "The DFT code and BoltzTraP2 26.3.1"}, "notes": ["The distance to the next band is the least at one k-point, among the states within 0.1 eV of the edge.", "Spin–orbit coupling splits a degenerate valence top, and in our tests on nine cubic crystals made the holes' density-of-states mass 1.8 times lighter.", "The remaining notes are on the crystal's structure and ground state.", "r²SCAN puts Cu's and Ag's filled d levels too high, so such a compound's gap is typically 0.6 to 1.1 eV too narrow, and can close."], "caution": "Some of these results are doubtful; see the notes after them.", "structure": {"cell": {"a": 9.905}, "sites": [["Ag", "12b", 0.3694, 0, 0.25], ["Ag", "12b", 0.8633, 0, 0.25], ["Au", "8a", 0.1245, 0.1245, 0.1245], ["Se", "8a", 0.4808, 0.4808, 0.4808], ["S", "8a", 0.2622, 0.2622, 0.2622]], "relaxed_in": "r²SCAN", "starting_structure": "a calculated one from the Materials Project"}, "values": {"electron_mass_mₑ": 0.23, "electron_density_of_states_mass_mₑ": 0.21, "effective_density_of_conduction_states_at_300_K_per_cm3": 2.4e+18, "conduction_bottom_at": "Γ", "distance_to_the_next_conduction_band_eV": 0.51, "hole_mass_mₑ": 0.99, "hole_density_of_states_mass_mₑ": 1.8, "effective_density_of_valence_states_at_300_K_per_cm3": 6.1e+19, "valence_top_at": "Γ", "distance_to_the_next_valence_band_eV": 0.0}, "ground_state": {"method": "r²SCAN", "program": "dft", "energy_above_hull_meV_per_atom": 5, "magnetic_order": "none"}, "notes_on_the_results": {"notes": ["Two bands meet at the valence top, to within 5 meV.", "The gap of these bands, 0.49 eV, is well under HSE06's with spin–orbit coupling, 1.02, so a light band's mass is probably too light."], "on_the_method": {"known_error": "These bands' gap is far from HSE06's, which our tests don't cover, and a light band's mass can then be off by a factor of two or more."}}, "run_times": {"this_property": ["r²SCAN single point with band energies, 6 runs (24 atoms, 4×4×4 k-mesh): from 15 s (bands at 11 k-points) to 2.9 min (bands at 320 k-points) on 16 vCPUs (AMD EPYC), summing to 9.4 min.", "BoltzTraP2, band interpolation and Boltzmann transport (24 atoms, 6 bands, 396 irreducible k-points): 9 s on 4 vCPUs (AMD EPYC).", "Together these used 2.5 vCPU-hours."]}}